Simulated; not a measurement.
{"material": "amorphous SiO₂/largely crystalline HfO₂ with an oxide layer of 50% Sc and 50% Tc", "family": "dipole layers between amorphous silica and largely crystalline hafnia", "design": {"dopant": "Sc", "codopant": "Tc", "share": 50}, "added_cations_1e14_per_cm2": {"Sc": 3.63, "Tc": 3.63}, "method": "Learned potentials made this structure. NEP89 quenched the two films, and PET-MAD relaxed them, and then, with every mass set to 25 u, melted the middle of the stack at 5000 K, held it at 3200 K for 4.5 ps, cooled it to 1400 K in 9 ps and then to 100 K, and relaxed it. r²SCAN at 500 eV (PAW, Γ point, dipole correction) then relaxed it for up to 12 steps, towards 0.12 eV/Å. Atoms tagged 0 stayed where the potentials put them, and those tagged 2 moved as one body. The undoped stacks' and crystalline oxides' values were calculated beforehand in the DFT code, with the same PAW files. A threshold shift is the vacuum step of a blank, which is the same stack with a layer of HfO₂, less this stack's. In trials with Tc alone, no chain of bonds joined the silica to the hafnia in 8 of 11 cells. The shift of such a cell is that of two separate faces with the oxide between them, and not of a bonded gate stack.", "check_against_measurements": "This method missed its check: for six elements, differences between mean shifts were 0.32 V off, where 0.25 was allowed and predicting no change gives 0.44. That supports a large change's direction, and not its size. The other quantities are unchecked. Measured with Sc alone, in other stacks: −0.05 V for a whole film of its oxide, with fixed charge taken out (Adachi et al., ECS Transactions 11(4), 157, 2007). No measured shift was compared for Tc.", "limits": "There is no silicon channel, gate metal or fixed charge, and the layer was put at the interface by hand. The potentials have no explicit long-range electrostatics. PET-MAD's energies favour large dipoles more than r²SCAN's do, so it probably exaggerates differences between layers. The slab's free faces can set its gap. The melt's height is fixed by an assumed volume for each oxide, which the added thickness mostly repeats.", "note": "This is one small glass. Its step scatters from glass to glass by 0.6 to 1.2 V, depending on the layer, so only the mean of many is a prediction. A state's shares are as the DFT code divides it among the atoms, and another division would give other shares.", "zero_of_the_shifts": "The blank only adds HfO₂ to HfO₂, which should shift nothing, yet its vacuum step lies 0.26 ± 0.05 V from that of the stack with no layer, for an unknown cause. So the zero of these shifts is unsure by about that much, and those from the blank were mostly more negative than the measured ones. This layer's mean shift is negative from the blank and positive from the stack with no layer, so the calculation doesn't show which way it moves a threshold.", "threshold_shift_of_all_cells_V": {"mean": -0.241, "standard_error": 0.084, "cells": 105, "mean_from_the_stack_with_no_layer": 0.039}, "r2SCAN": {"vacuum_step_hafnia_less_silica_eV": -0.752, "slab_gap_eV": 1.596, "highest_filled_state_shares": {"O": 0.95, "Si": 0.0, "Hf": 0.05, "Tc": 0.0, "Sc": 0.0}, "lowest_empty_state_shares": {"O": 0.48, "Si": 0.01, "Hf": 0.01, "Tc": 0.49, "Sc": 0.02}, "threshold_shift_V": -0.866, "largest_force_left_eV_per_angstrom": 0.294, "dopants": {"Sc": {"effective_coordination_number": 5.19, "oxygen_bond_angstrom": 2.094, "share_of_its_oxygens_on_Si": 0.05, "share_of_its_oxygens_on_Hf": 0.79}, "Tc": {"effective_coordination_number": 3.91, "oxygen_bond_angstrom": 1.715, "share_of_its_oxygens_on_Si": 0.06, "share_of_its_oxygens_on_Hf": 0.31}}, "Si_O_Si_bridges": 47, "oxygens_on_one_Si": 2, "O_O_bonds": 0}, "structure_from_the_learned_potentials": {"cell_angstrom": [10.5, 10.5, 31.0], "elements": "O O O O Si O Si O O O O O Si O O Si Si Si O Si Si O O O Si O Si O O Si O O O Si O O O O O Si Si O O Si O O O O O Si Si O O O O O O Si Si O Si O O O Si Si O O Si O O Si O O Hf Hf O O O O O O O O O Hf Hf O Hf O Hf Hf Hf Hf O O Hf O Hf O O O O O O O O Hf Hf O Hf Hf Hf O O O Hf O O O O O O Hf O Hf O O O O O O Hf Hf O O O Hf O O O O Hf Hf O O O O O Tc O O O Sc Sc O Tc Tc O O O O Sc O O Tc O Sc O O O O", "tags": "1011000011011110101110010000111011011111000100010111010000001110010100101121121211222112121112222122121112122222112222212112111112122121111222121111111111111111111111111111", "positions_angstrom": [[4.443, 8.177, 10.329], [8.443, 6.073, 8.005], [6.196, 5.098, 12.543], [5.252, 9.791, 12.138], [9.724, 2.888, 8.486], [2.887, 0.908, 8.191], [4.263, 3.494, 7.158], [10.034, 6.24, 5.995], [0.811, 9.088, 10.332], [1.548, 2.557, 13.14], [4.219, 4.968, 6.492], [9.95, 6.487, 10.354], [3.442, 1.895, 9.526], [4.562, 5.562, 10.532], [0.905, 4.671, 11.804], [7.697, 0.242, 6.016], [0.062, 2.046, 13.604], [8.454, 5.959, 6.372], [7.166, 1.067, 11.485], [2.139, 3.574, 11.996], [4.664, 5.504, 12.15], [3.634, 6.554, 8.353], [2.22, 6.694, 6.189], [9.729, 1.541, 12.297], [1.938, 1.7, 7.104], [7.77, 4.581, 5.782], [6.352, 8.117, 6.276], [4.83, 7.526, 6.131], [7.658, 5.3, 10.287], [5.876, 0.242, 10.952], [8.014, 3.351, 11.909], [3.028, 2.708, 6.402], [8.91, 8.854, 9.211], [8.999, 5.585, 9.408], [8.655, 2.882, 7.299], [9.093, 2.023, 9.765], [4.496, 7.062, 12.696], [3.477, 4.415, 12.54], [2.478, 2.582, 10.709], [8.514, 1.96, 11.299], [7.491, 9.409, 8.659], [9.236, 10.458, 5.572], [0.541, 7.594, 8.09], [1.565, 8.1, 11.389], [6.641, 9.567, 5.544], [3.904, 3.24, 8.751], [10.012, 4.357, 9.121], [6.532, 9.798, 9.854], [6.643, 8.289, 7.858], [3.735, 6.79, 9.891], [7.656, 4.894, 11.863], [2.716, 8.934, 12.174], [7.672, 0.173, 7.65], [0.598, 7.308, 12.438], [0.144, 10.117, 7.857], [0.609, 8.67, 5.689], [5.844, 3.1, 6.988], [0.024, 8.908, 8.938], [0.727, 7.261, 6.489], [7.322, 1.73, 5.464], [10.391, 5.964, 11.844], [9.887, 3.472, 14.256], [2.253, 6.884, 10.542], [1.306, 0.767, 5.932], [0.179, 10.134, 6.227], [4.279, 8.512, 11.925], [0.671, 2.4, 7.905], [8.942, 5.65, 12.56], [3.73, 6.478, 6.756], [7.495, 7.1, 5.73], [4.663, 1.127, 10.291], [7.357, 3.101, 6.37], [5.153, 1.809, 21.822], [2.383, 1.748, 21.394], [7.537, 7.079, 25.108], [1.306, 3.581, 21.411], [4.116, 8.612, 18.051], [8.685, 1.829, 25.536], [0.789, 4.457, 16.666], [9.011, 3.581, 23.723], [2.474, 5.285, 21.691], [10.416, 8.79, 21.781], [3.435, 5.326, 25.534], [1.037, 3.576, 23.53], [0.998, 8.829, 25.489], [1.34, 10.466, 21.501], [9.13, 1.917, 20.223], [8.686, 8.827, 25.536], [6.548, 3.607, 21.38], [6.286, 3.581, 23.523], [3.916, 8.691, 20.29], [6.429, 0.051, 18.006], [1.321, 7.027, 21.423], [7.538, 3.579, 25.11], [3.441, 8.833, 25.532], [6.245, 8.831, 25.477], [4.877, 8.831, 24.003], [2.651, 2.641, 16.033], [10.129, 8.83, 24.014], [3.44, 1.83, 25.532], [5.162, 5.285, 21.879], [3.756, 3.579, 23.715], [0.068, 3.463, 19.74], [9.961, 9.362, 17.898], [5.224, 8.905, 21.869], [3.761, 7.08, 23.723], [6.827, 8.657, 17.412], [4.876, 1.831, 24.002], [7.54, 0.078, 25.109], [0.996, 1.831, 25.491], [10.128, 1.83, 24.015], [2.29, 3.578, 25.113], [6.491, 0.154, 21.39], [0.036, 1.558, 17.671], [9.01, 7.082, 23.718], [6.24, 5.33, 25.48], [2.29, 7.079, 25.114], [6.287, 7.078, 23.521], [1.039, 7.082, 23.529], [8.026, 7.065, 19.76], [3.76, 0.082, 23.716], [10.432, 5.268, 21.835], [5.158, 3.61, 19.894], [2.295, 0.079, 25.114], [2.732, 7.055, 19.91], [6.682, 7.136, 21.373], [7.702, 1.802, 21.657], [10.362, 1.932, 21.884], [10.43, 0.176, 20.021], [0.993, 5.334, 25.481], [2.515, 8.755, 21.849], [8.683, 5.332, 25.532], [4.874, 5.329, 24.005], [3.944, 5.337, 20.221], [6.244, 1.832, 25.476], [7.102, 6.691, 15.322], [0.015, 7.05, 19.876], [1.149, 10.456, 18.261], [7.67, 5.366, 21.654], [9.013, 0.079, 23.723], [1.039, 0.078, 23.534], [6.288, 0.079, 23.523], [9.304, 8.658, 19.926], [10.124, 5.333, 24.008], [2.607, 3.765, 19.705], [7.618, 0.823, 16.709], [4.049, 7.182, 15.693], [9.92, 6.208, 15.092], [8.548, 4.414, 16.62], [7.15, 8.328, 15.662], [5.982, 9.113, 14.753], [2.35, 9.914, 19.74], [4.853, 1.013, 17.043], [9.103, 5.354, 20.242], [3.879, 1.998, 20.052], [5.131, 0.066, 19.764], [9.894, 4.636, 15.646], [3.436, 7.181, 17.258], [7.736, 8.981, 21.329], [5.233, 7.064, 20.019], [3.887, 0.816, 14.522], [8.019, 3.586, 19.876], [1.39, 3.086, 18.152], [3.887, 5.648, 17.972], [1.762, 7.362, 17.14], [3.368, 1.095, 16.082], [8.701, 8.981, 15.276], [9.425, 0.288, 16.331], [2.597, 1.54, 18.396], [2.209, 10.291, 16.404], [7.741, 0.392, 19.5], [10.461, 0.989, 14.775]]}, "structure_after_r2SCAN": {"cell_angstrom": [10.5, 10.5, 31.0], "elements": "O O O O Si O Si O O O O O Si O O Si Si Si O Si Si O O O Si O Si O O Si O O O Si O O O O O Si Si O O Si O O O O O Si Si O O O O O O Si Si O Si O O O Si Si O O Si O O Si O O Hf Hf O O O O O O O O O Hf Hf O Hf O Hf Hf Hf Hf O O Hf O Hf O O O O O O O O Hf Hf O Hf Hf Hf O O O Hf O O O O O O Hf O Hf O O O O O O Hf Hf O O O Hf O O O O Hf Hf O O O O O Tc O O O Sc Sc O Tc Tc O O O O Sc O O Tc O Sc O O O O", "tags": "1011000011011110101110010000111011011111000100010111010000001110010100101121121211222112121112222122121112122222112222212112111112122121111222121111111111111111111111111111", "positions_angstrom": [[4.466, 8.171, 10.304], [8.443, 6.073, 8.005], [6.222, 5.046, 12.529], [5.284, 9.78, 12.117], [9.724, 2.888, 8.486], [2.887, 0.908, 8.191], [4.263, 3.494, 7.158], [10.034, 6.24, 5.995], [0.829, 9.086, 10.322], [1.597, 2.541, 13.092], [4.219, 4.968, 6.492], [9.952, 6.488, 10.35], [3.443, 1.891, 9.519], [4.594, 5.556, 10.52], [0.92, 4.674, 11.791], [7.697, 0.242, 6.016], [0.22, 1.785, 13.527], [8.454, 5.959, 6.372], [7.159, 1.118, 11.465], [2.157, 3.585, 11.965], [4.7, 5.488, 12.138], [3.634, 6.554, 8.353], [2.22, 6.694, 6.189], [9.77, 1.415, 12.259], [1.938, 1.7, 7.104], [7.77, 4.581, 5.782], [6.352, 8.117, 6.276], [4.83, 7.526, 6.131], [7.68, 5.254, 10.303], [5.889, 0.257, 10.948], [8.151, 3.342, 11.964], [3.028, 2.708, 6.402], [8.911, 8.852, 9.211], [9.001, 5.581, 9.412], [8.655, 2.882, 7.299], [9.109, 2.02, 9.764], [4.534, 7.054, 12.659], [3.497, 4.41, 12.514], [2.474, 2.59, 10.677], [8.557, 1.94, 11.307], [7.491, 9.409, 8.659], [9.236, 10.458, 5.572], [0.541, 7.594, 8.09], [1.59, 8.101, 11.383], [6.641, 9.567, 5.544], [3.904, 3.24, 8.751], [10.012, 4.357, 9.121], [6.551, 9.811, 9.858], [6.643, 8.289, 7.858], [3.756, 6.78, 9.888], [7.704, 4.865, 11.886], [2.752, 8.931, 12.155], [7.672, 0.173, 7.65], [0.617, 7.317, 12.424], [0.144, 10.117, 7.857], [0.609, 8.67, 5.689], [5.844, 3.1, 6.988], [0.024, 8.908, 8.938], [0.727, 7.261, 6.489], [7.322, 1.73, 5.464], [10.411, 5.971, 11.84], [9.939, 2.997, 14.457], [2.279, 6.882, 10.544], [1.306, 0.767, 5.932], [0.179, 10.134, 6.227], [4.314, 8.504, 11.9], [0.671, 2.4, 7.905], [8.974, 5.662, 12.572], [3.73, 6.478, 6.756], [7.495, 7.1, 5.73], [4.661, 1.125, 10.286], [7.357, 3.101, 6.37], [6.026, 1.048, 21.598], [3.252, 0.974, 21.155], [8.44, 6.312, 24.901], [2.178, 2.82, 21.211], [4.902, 7.82, 17.814], [9.588, 1.063, 25.328], [1.323, 3.748, 16.54], [9.914, 2.814, 23.516], [3.361, 4.516, 21.491], [11.299, 8.023, 21.56], [4.337, 4.559, 25.326], [1.94, 2.81, 23.323], [1.901, 8.062, 25.281], [2.201, 9.697, 21.287], [9.98, 1.156, 20.047], [9.589, 8.061, 25.329], [7.415, 2.847, 21.178], [7.188, 2.815, 23.316], [4.759, 7.928, 20.075], [7.231, -0.618, 17.83], [2.187, 6.257, 21.215], [8.44, 2.813, 24.902], [4.343, 8.066, 25.325], [7.147, 8.064, 25.27], [5.779, 8.065, 23.795], [3.403, 2.132, 16.033], [11.031, 8.063, 23.806], [4.342, 1.063, 25.324], [6.052, 4.532, 21.659], [4.659, 2.813, 23.508], [0.906, 2.707, 19.558], [10.748, 8.622, 17.681], [6.102, 8.136, 21.652], [4.664, 6.313, 23.516], [7.552, 8.01, 17.126], [5.779, 1.065, 23.795], [8.443, -0.688, 24.902], [1.898, 1.064, 25.283], [11.031, 1.064, 23.808], [3.193, 2.811, 24.905], [7.347, -0.61, 21.195], [0.814, 0.826, 17.464], [9.912, 6.316, 23.51], [7.143, 4.564, 25.273], [3.193, 6.313, 24.906], [7.19, 6.311, 23.314], [1.942, 6.316, 23.322], [8.878, 6.303, 19.551], [4.663, -0.684, 23.508], [11.32, 4.508, 21.62], [6.016, 2.846, 19.689], [3.197, -0.688, 24.907], [3.582, 6.283, 19.702], [7.541, 6.376, 21.159], [8.578, 1.032, 21.482], [11.25, 1.166, 21.68], [11.261, -0.573, 19.815], [1.895, 4.567, 25.274], [3.4, 8.006, 21.641], [9.585, 4.566, 25.325], [5.776, 4.562, 23.797], [4.809, 4.576, 20.015], [7.147, 1.066, 25.269], [7.853, 6.084, 15.072], [0.874, 6.281, 19.662], [1.919, 9.705, 18.057], [8.547, 4.609, 21.448], [9.916, -0.687, 23.516], [1.941, -0.688, 23.326], [7.19, -0.688, 23.316], [10.164, 7.876, 19.713], [11.027, 4.566, 23.801], [3.454, 3.011, 19.484], [8.375, 0.175, 16.511], [4.916, 6.359, 15.468], [10.728, 5.679, 14.949], [9.19, 4.422, 16.831], [7.907, 7.728, 15.379], [6.771, 8.51, 14.423], [3.148, 9.109, 19.493], [5.634, 0.462, 17.034], [9.961, 4.589, 20.032], [4.742, 1.236, 19.833], [5.945, -0.713, 19.566], [10.399, 4.225, 15.692], [4.268, 6.377, 17.018], [8.608, 8.236, 21.097], [6.085, 6.308, 19.802], [4.747, 0.427, 14.529], [8.865, 2.816, 19.682], [2.185, 2.378, 17.966], [4.728, 4.864, 17.763], [2.592, 6.52, 16.87], [4.139, 0.58, 16.072], [9.474, 8.358, 15.033], [10.176, -0.331, 16.124], [3.362, 0.785, 18.196], [2.99, 9.73, 16.163], [8.55, -0.314, 19.288], [10.91, 0.566, 14.506]]}, "run_times": ["melt and quench of 2 cells with the learned potential PET-MAD, 64 runs (172 atoms): 2,296 to 7,483 s each on 4 vCPUs (AMD EPYC, Intel Xeon).", "r²SCAN relaxation, 128 runs (172 atoms): 174 to 1,281 s each on 16 vCPUs (AMD EPYC, Intel Xeon).", "HSE06 single point, 4 runs (172 atoms): 741 to 2,002 s each on 16 vCPUs (AMD EPYC, Intel Xeon)."]}